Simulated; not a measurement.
{"film": "amorphous Sc₂O₃", "guest": "Ga", "method": "Plane-wave PAW DFT in our DFT code, at Γ, in fixed periodic cells with one added atom of the guest. Many starts were proposed by a learned potential, and r²SCAN found every structure here, with a cutoff of 330 eV, coarse grids and a held total spin. Energies are single points at those structures, with a free spin and the program's search for lower electronic states, in r²SCAN, r²SCAN+rVV10 and PBEsol at 570 eV, and in HSE06 and DD-PBE0 at 510 eV. (The cutoffs are smooth, and the program's warnings quote their upper ends, 10% higher.) Another method may prefer another site, spin or path than r²SCAN's. DD-PBE0 is PBE0 with 1/ε∞ of exact exchange, here 0.23. A full shell with a wide gap was tested for a magnetic state only in r²SCAN. There is no spin–orbit coupling, and no thermal or zero-point term. A cell's highest filled and lowest empty Kohn–Sham levels are given where they lie at the guest, shifted for its images, which can put them outside the gap.", "cells": "The film is modelled by 6 periodic cells, with no surface, which were chosen from 11 for a low energy and a wide gap. First the learned potential PET-MAD-S 1.6 quenched them from the melt at a median rate of about 300 K/ps, with springs to keep hot anions from pairing. r²SCAN, in an earlier build of our DFT code, then aged each by keeping whichever of over 100 local disturbances lowered it, and r²SCAN+rVV10 relaxed it to zero stress. This record uses 1 of them. Cell 1 is left out, as its film partly crystallised during the searches.", "check_against_measurements": "We found no measured energy of solution or charge level to check these against. Ten ions' bonds in silica, two silicate glasses and As₂Se₃ were a mean of 3.7% from those in X-ray absorption, and mostly too long, which missed our mark of 3%. The measured ions have compensating charges nearby, which these lack, and six are in a glass of another composition.", "known_errors": "Cells scatter by a median 0.14 eV, and in 10 trials another seed's first search moved the stablest energy by a mean of 0.15 eV (each about 6% of a typical one), and at worst by 0.65 eV. In cells four times as large, 9 energies at charge +1 moved by a mean of 0.02 eV (about 1%), 16 at +2 by 0.10 eV (2%), and 10 at higher charges by 0.25 eV (5%), and at worst by 0.53 eV. About a tenth of charged sites have a potential that is centred away from the guest, and can be further off. VASP's r²SCAN, at the same structures, differed from 21 energies of solution by a mean of 0.04 eV (1.5%). A search twice as hard found a site over 0.1 eV lower for 16 of 81 charges, and ended that much higher for 3. Real films have rarer and deeper sites, and other defects, than a few small cells do, and their density may differ.", "film_alone": {"atoms_in_a_cell": {"O": 63, "Sc": 42}, "density_g_per_cm3": 3.86, "r²SCAN_permittivity_at_Γ_as_a_median_of_three_cells": {"static": 20.17, "optical": 4.29}, "gap_at_Γ_eV": {"r²SCAN": 4.41, "r²SCAN+rVV10": 4.39, "PBEsol": 3.89, "HSE06": 5.64, "DD-PBE0": 6.2}}, "definitions": "An energy of solution is that of moving one atom from its own crystal (orthorhombic (α) Ga, relaxed in each semilocal method on a dense mesh), or from the vacuum, to the lowest site found in a cell. Any electrons go to or from the middle of that method's gap. A real contact sets another Fermi level, and each eV higher adds the charge × 1 eV, so a negative energy needn't mean that the metal dissolves. A charge is the whole cell's, and needn't be the guest's oxidation state. Its images are corrected by Kumagai and Oba's scheme. Charges from 0 to +3 were tried. A learned potential relaxed over 100 starts in a cell, in its voids and its bonds, and at each charge r²SCAN relaxed the lowest few and some others. In cell 2 r²SCAN also started from low sites found there for Au, Co and Rh. The guest replaces no atom, so a slow reaction with the film could end lower. A charge has values only if r²SCAN leaves no loose electron, hole or spin in the film in at least half of the cells, though the film's own bonds may take up or give a pair of electrons. A level under 0 or over the gap lies in a band. Two of the film's atoms count as bonded up to 0.33 Å over their covalent radii's sum, unless both are Si, Ge, B or P and they share two or more N, O or C neighbours. A bond is listed as broken or made only if their distance also changes by over 0.5 Å, and a metal's contacts with metals, Si or Ge aren't listed.", "stablest_charge_at_mid-gap": {"r²SCAN": "+3", "r²SCAN+rVV10": "+3", "PBEsol": "+3", "HSE06": "+3", "DD-PBE0": "+3"}, "its_mean_energy_of_solution_eV": {"from_its_crystal": {"r²SCAN": -0.18, "r²SCAN+rVV10": -0.33, "PBEsol": -0.14}, "from_the_free_atom": {"r²SCAN": -3.01, "r²SCAN+rVV10": -3.36, "PBEsol": -3.21, "HSE06": -3.06, "DD-PBE0": -3.01}}, "references'_moments_μB": {"the_free_atom": 1.0}, "mean_charge_levels_over_the_valence_edge_eV": {"r²SCAN": {"+3/+1": 2.66}, "r²SCAN+rVV10": {"+3/+1": 2.63}, "PBEsol": {"+3/+1": 2.29}, "HSE06": {"+3/+1": 3.43}, "DD-PBE0": {"+3/+1": 3.7}}, "methods_agree_on": {"the_stablest_charge": true, "the_sign_from_its_crystal": true, "the_sign_from_the_free_atom": true}, "by_charge": {"+1": {"mean_from_its_crystal_eV": {"r²SCAN": 0.73, "r²SCAN+rVV10": 0.55, "PBEsol": 0.54}, "mean_from_the_free_atom_eV": {"r²SCAN": -2.11, "r²SCAN+rVV10": -2.48, "PBEsol": -2.52, "HSE06": -1.84, "DD-PBE0": -1.82}, "r²SCAN_lowest_sites": {"cell 2": {"from_its_crystal_eV": 0.73, "charge_correction_in_that_eV": 0.07, "film's_bonds_changed": {"broken": {"Sc–O": 4}, "made": {"Sc–O": 5}}, "neighbours_Å": "O 1.88, O 1.88, O 2.09, Sc 3.35", "guest's_Bader_charge_e": 0.79, "cell's_moment_μB": 0, "highest_filled_level": {"over_the_film's_valence_edge_eV": 1.6, "share_on_the_guest": 0.37}, "atoms_within_3.6_Å_of_the_guest_xyz": "O -1.12 -0.20 -1.50; O 1.58 0.64 -0.79; O 1.00 -1.83 0.18; O -2.13 -1.17 0.89; Sc -2.68 0.53 -0.23; Sc -0.23 -1.96 1.92; Sc 1.74 1.87 1.07; Sc 2.28 -1.17 -1.47; O 0.33 3.12 0.21; O -2.27 2.44 -0.24; Sc -1.11 2.63 1.75; O 0.68 2.09 2.75; O -2.38 1.19 2.37"}}}, "+2": {"mean_from_its_crystal_eV": {"r²SCAN": 0.77, "r²SCAN+rVV10": 0.58, "PBEsol": 0.71}, "mean_from_the_free_atom_eV": {"r²SCAN": -2.07, "r²SCAN+rVV10": -2.45, "PBEsol": -2.36, "HSE06": -1.94, "DD-PBE0": -1.9}, "r²SCAN_lowest_sites": {"cell 2": {"from_its_crystal_eV": 0.77, "charge_correction_in_that_eV": 0.31, "film's_bonds_changed": {"broken": {"Sc–O": 4}, "made": {"Sc–O": 5}}, "neighbours_Å": "O 1.82, O 1.86, O 1.94, O 2.28", "guest's_Bader_charge_e": 1.3, "cell's_moment_μB": 1.0, "guest's_Hirshfeld_moment_μB": 0.36, "highest_filled_level": {"over_the_film's_valence_edge_eV": 1.61, "share_on_the_guest": 0.36}, "lowest_empty_level": {"over_the_film's_valence_edge_eV": 2.88, "share_on_the_guest": 0.31}, "atoms_within_3.6_Å_of_the_guest_xyz": "O -1.11 0.11 -1.44; O 1.55 0.81 -0.64; O 1.02 -1.62 0.32; O -1.90 -0.83 0.96; Sc -0.13 -1.83 2.14; Sc -2.69 0.82 -0.18; Sc 2.37 -0.95 -1.36; Sc 1.82 2.11 1.13; O 0.36 3.33 0.31; O -2.23 2.70 -0.14"}}}, "+3": {"mean_from_its_crystal_eV": {"r²SCAN": -0.18, "r²SCAN+rVV10": -0.33, "PBEsol": -0.14}, "mean_from_the_free_atom_eV": {"r²SCAN": -3.01, "r²SCAN+rVV10": -3.36, "PBEsol": -3.21, "HSE06": -3.06, "DD-PBE0": -3.01}, "r²SCAN_lowest_sites": {"cell 2": {"from_its_crystal_eV": -0.18, "charge_correction_in_that_eV": 0.86, "film's_bonds_changed": {"broken": {"Sc–O": 3}, "made": {"Sc–O": 2}}, "neighbours_Å": "O 1.80, O 1.84, O 1.86, O 1.92", "guest's_Bader_charge_e": 1.89, "cell's_moment_μB": 0, "atoms_within_3.6_Å_of_the_guest_xyz": "O -0.32 1.74 0.35; O -0.39 -0.56 -1.71; O -0.93 -0.95 1.30; O 1.68 -0.71 0.59; Sc 0.90 -0.67 2.62; Sc 0.99 0.84 -2.94; Sc -2.21 0.39 -2.32; Sc -2.43 -2.17 0.63; Sc 2.00 -2.68 0.03; O 2.64 -0.08 -2.07; Sc 1.11 3.18 0.11; Sc 3.43 0.36 -0.32; O -2.94 1.62 -0.94; O 2.76 2.07 0.51; O -0.22 0.72 3.44; O -3.26 -1.06 -0.89"}}}}, "charges_with_no_value": {"0": "In r²SCAN an electron lies in the film, away from the guest, in most or all of the cells."}, "run_times": ["the guest's starting places, by geometry alone: 9 s on 4 vCPUs (AMD EPYC 9755).", "relaxations with a learned potential, and not DFT, 8 runs (106 atoms): 6 to 18 s each on one shared H100.", "relaxations at each charge, in r²SCAN at the searches' cutoff, in our DFT code (106 atoms): 55 s on one H100.", "relaxations at each charge, in r²SCAN at the searches' cutoff, in our DFT code, 3 runs (106 atoms): 266 to 582 s each on 4 vCPUs (AMD EPYC 9755).", "single points in r²SCAN, then r²SCAN+rVV10, then PBEsol, with the search for lower states, in our DFT code, 4 runs (105 to 106 atoms): 104 to 361 s each on 8 vCPUs (AMD EPYC, AMD EPYC 9755).", "single points in HSE06, then DD-PBE0, with the search for lower states, in our DFT code (105 atoms): 17 s on one H200.", "relaxations of the film with the guest taken out, in r²SCAN at the searches' cutoff, in our DFT code (105 atoms): 491 s on 4 vCPUs (AMD EPYC 9755).", "single points in r²SCAN, with the search for lower states, in our DFT code (105 atoms): 176 s on 8 vCPUs (AMD EPYC 9755).", "single points in HSE06, then DD-PBE0, with the search for lower states, in our DFT code, 3 runs (106 atoms): 15 to 44 s each on one H100.", "the free atom in r²SCAN, in our DFT code (1 atoms): 166 s on 8 vCPUs (AMD EPYC).", "the free atom in r²SCAN+rVV10, in our DFT code (1 atoms): 173 s on 8 vCPUs (AMD EPYC).", "the free atom in PBEsol, in our DFT code (1 atoms): 154 s on 8 vCPUs (AMD EPYC).", "the free atom in HSE06, in our DFT code (1 atoms): 164 s on 8 vCPUs (AMD EPYC).", "the free atom in DD-PBE0, in our DFT code (1 atoms): 427 s on 8 vCPUs (AMD EPYC).", "the guest's own crystal, relaxed in r²SCAN, in our DFT code (4 atoms): 36 s on 8 vCPUs (AMD EPYC).", "the guest's own crystal, relaxed in r²SCAN+rVV10, in our DFT code (4 atoms): 31 s on 8 vCPUs (AMD EPYC).", "the guest's own crystal, relaxed in PBEsol, in our DFT code (4 atoms): 22 s on 8 vCPUs (AMD EPYC)."]}